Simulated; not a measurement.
{"film": "amorphous In–Zn oxide (In:Zn = 1:1)", "defect": "an added O₂ molecule", "method": "Plane-wave PAW DFT in our DFT code, at the one k-point (¼, ¼, ¼) and at the film's own fixed lattice. r²SCAN found the structures, with the middle of a smooth cutoff at 330 eV in the searches and then at 540 eV. HSE06, DD-PBE0 and HISS are single points at those structures, at 510 eV. DD-PBE0 has 1/ε∞ = 0.248 of exact exchange, by the film's calculated ε∞, and HISS is a double range-separated hybrid. An even number of electrons was relaxed without spin, and then tested for a lower magnetic state in r²SCAN, but not in the hybrids. \"HSE06, relaxed\" is no single point, but has each structure converged again in HSE06. At each charge DFT relaxed starting structures about the site. Where a first round of those gave a form of the wanted sort, with an even number of electrons, a learned potential proposed more. The lowest form of that sort was taken, which needn't be the lowest in the cell. Where hops were searched, it then settled, step by step, into any lower minimum that it reaches with its charge kept, either over less than 0.2 eV or, if that minimum is no hop away, by a way no higher than its lowest hop. The film wasn't annealed about it. The two added O stay bonded: as a molecule at 0, a superoxide at −1 and a peroxide at −2. Unlike other even forms, the molecule was relaxed with spin, as a triplet, and has to keep at least 1.4 of its spin of 2 on its own atoms. Two separate added O may lie lower, and so may the charge −4, as two oxide ions. The first starts lay within about 3.5 Å of the chosen O, and were followed wherever they relaxed to. No dispersion correction was added, which would lower a molecule's energy in the film. Its turning and rattling are treated as harmonic vibrations, which is crude in a wide void. A hop moves the defect by over 1.5 Å, or changes which anions are bonded to each other. It keeps its charge all the way, and in r²SCAN has a barrier back of at least 0.15 eV. Ways on which the charge leaves for a band weren't aimed at, and don't count. A hop may only cross the void that it's in, and leaving that can take several times as much, so the lowest doesn't show how mobile it is. It starts beside its cell's widest void, so the barriers to leaving that are probably higher than those between narrower places. Only the triplet's moves to other voids were aimed at, and at most sites only to those in which the molecule has at least 1.6 of its spin. That shuts out narrow voids, and any where it shares its spin with the film's O. A way counts if it keeps 1.4 at every minimum, though it may have less at a saddle. Splitting, or bonding to the film's O as a singlet, may be easier. A hop's barrier is r²SCAN's highest saddle over the start, with no zero-point energy or correction for images. Where it has several, those within 0.1 eV of that one were tested too, and some lower ones, as where its prefactor is large. Its rate adds the waiting time over any of them that lengthens the wait by a quarter or more in some method. An untested one may still be the slowest. A rate is along that one way, and counts no time in any minimum but the start. A hop's end may fall further. A single hop may be undone, so these aren't the activation energies of diffusion. Rates are from harmonic transition-state theory with quantum modes and no thermal expansion, times Skodje and Truhlar's tunnelling factor for a parabolic barrier. A prefactor is one saddle's rate divided by exp(−barrier/kT), so it includes the zero-point energy, which the barrier leaves out. Every method's rate has r²SCAN's prefactor, in which any other mode within 15 cm⁻¹ of zero counts as 15. A hop is a site's lowest of its sort in r²SCAN, even where the defect would sooner ionise. A site has no value where none of that sort was converged, and may have none where its search suggests a lower one, so those that have one needn't be typical. Nor has it one in a method in which the hop is shallow, with a filled level at its start or a counted saddle over the conduction edge or within 0.3 eV of it. Of a site's hops that end with the same sort of bonds among anions, only the lowest counts, and none does where a lower way was left unjoined. Two sites that lead to one form and hop count once. Each quantity is over the sites that have it in all the methods shown, if there are at least four, and a method that lacks over a fifth of its sites isn't shown. Any groups are by the metals about the defect's anion at the start.", "film's_making": "The film is modelled by 7 cubic, periodic and stoichiometric cells of 162 atoms, with no surface and no hydrogen of their own. A learned potential cooled each from a melt, at 10 K/ps from 1,900 to 700 K, at no pressure. 5 more of this film's cells were dropped for beginning to crystallise. r²SCAN relaxed the cells to zero pressure, though a cube keeps a shear stress of about 1 GPa, and aged them: it put a vacancy (neutral, and +2) or a proton at each O, or a hydride beside each metal atom, relaxed, undid that and relaxed again, and kept any form that was over 0.04 eV lower with no O–O or metal–metal bond. A wider search can still find lower ones. A sputtered or ALD film isn't made so, and its structure may differ.", "known_errors": {"hops": "At 14 sites of seven such defects in two compositions, r²SCAN's search was repeated with about twice the starts and paths. Two, of F and Cl in an O's place, found lower starts and hadn't ended. Of the others' 14 lowest barriers, eight stayed within 0.05 eV, and six fell, by 3 to 23%, so a lower hop is often missed. Converged again in cells four times as large, in r²SCAN at the lower cutoff, 13 barriers moved by 0.06 eV (root mean square; 4% of their mean), and one of them by about 20%. Another, which moves 26 atoms, didn't converge there. At the same structures, 94 r²SCAN barriers, none of them O₂'s, differed in VASP by 0.05 eV (root mean square; 4% of their mean), and the oxide ion's by 9%. Against the RPA at the same structures, 131 barriers of F, Cl, N₂ and the oxide ion differed by 8% in r²SCAN, 4% in HSE06, 5% in DD-PBE0 and 14% in HISS (root mean squares, over their mean of 1.3 eV). These defects' prefactors weren't tested, and nor was the harmonic approximation."}, "lab_check": {"hops": "We know of no measured barrier or rate that is surely this defect's, so these values are unchecked."}, "density_g/cm³": 6.32, "sites": "7 in 7 cells, each an O that was chosen beside its cell's widest void", "sites_at_which_a_hop_was_found,_by_charge": {"0": 2}}